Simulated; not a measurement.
{"formula": "SrSi7P10", "space_group": "P1", "property": "Bader charges", "method": {"name": "r²SCAN, with Bader's analysis of the density", "program": "our DFT code", "known_error": "In our tests on over 100 crystals, our DFT code's and VASP's mean charges of an element differed by 0.01 e in the median, and by about 0.3 e at most, in perchlorates, where our DFT code's match a calculation with all the electrons."}, "notes": ["Sites are numbered by element in the order of the structure's list, and are given only where an element's atoms differ by 0.05 e or more.", "A Bader charge is not an oxidation state: in a salt it's usually smaller, and in an alloy it also counts how the atoms share the space.", "Our own script averages the atoms' charges, and gives any maximum of the density on a bond between two like atoms of a non-metal or metalloid to those atoms."], "values": {"mean_charges_e": {"Sr": 1.58, "Si": 2.07, "P": -1.6}, "charges_of_unlike_sites_e": {"Si1": 2.08, "Si2": 2.06, "Si3": 2.03, "Si4": 2.06, "Si5": 2.06, "Si6": 2.08, "Si7": 2.09, "P1": -1.59, "P2": -1.61, "P3": -1.61, "P4": -1.67, "P5": -1.56, "P6": -1.55, "P7": -1.61, "P8": -1.58, "P9": -1.62, "P10": -1.62}, "mean_basin_volumes_Å3": {"Sr": 21.2, "Si": 8.8, "P": 28.4}}, "structure": {"cell": {"a": 6.183, "b": 8.098, "c": 8.192, "alpha": 106.78, "beta": 99.14, "gamma": 105.19}, "sites": [["Sr", "1a", -0.0001, 0.0031, 0.0009], ["Si", "1a", 0.0431, 0.8233, 0.4479], ["Si", "1a", 0.2344, 0.5838, 0.0866], ["Si", "1a", 0.4195, 0.2964, 0.7403], ["Si", "1a", 0.4875, 0.6387, 0.5226], ["Si", "1a", 0.5704, 0.0096, 0.363], ["Si", "1a", 0.6661, 0.3803, 0.1713], ["Si", "1a", 0.9499, 0.4619, 0.6195], ["P", "1a", 0.1026, 0.3516, 0.8182], ["P", "1a", 0.2133, 0.7253, 0.6467], ["P", "1a", 0.2797, 0.0918, 0.4565], ["P", "1a", 0.3507, 0.4271, 0.2509], ["P", "1a", 0.4433, 0.8461, 0.0811], ["P", "1a", 0.5449, 0.1609, 0.9138], ["P", "1a", 0.672, 0.5546, 0.7284], ["P", "1a", 0.758, 0.9048, 0.5586], ["P", "1a", 0.8392, 0.2518, 0.3473], ["P", "1a", 0.916, 0.6388, 0.1642]], "relaxed_in": "r²SCAN", "starting_structure": "a calculated one from the Open Quantum Materials Database"}, "ground_state": {"method": "r²SCAN", "program": "our DFT code", "energy_above_hull_meV_per_atom": 0, "magnetic_order": "none"}, "notes_on_the_results": {"notes": ["The remaining notes are on the crystal's structure and ground state.", "At its size, the gap in r²SCAN is typically 20 to 40% too narrow, by our tests, and can be under half the real one."]}, "run_times": {"this_property": ["Our DFT code, r²SCAN single point with Bader charges (18 atoms, 120 k-points): 27 s on 16 vCPUs (AMD EPYC)."]}}